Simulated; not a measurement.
{"subject": "Segregation of Cu in place of Al to the coincidence interface of Al-terminated θ-CuAl2(001) with two sheets of graphene", "series": ["Guests in place of Al at the coincidence interface of Al-terminated θ-CuAl2(001) with two sheets of graphene, in which the guest changes", "Cu in place of Al at the interfaces of CuAl2 (θ phase), in which the other material or the faces that meet changes"], "method": "Plane-wave PAW r²SCAN+rVV10, at a cutoff of 450 eV, with no spin–orbit coupling, zero-point energy or entropy. The periodic cell has 170 sites and one guest for every 1.08 nm² of the interface, 8.5 Å from its images. Its size is fixed, and its second interface, whose atoms are held, is 13.3 Å away across the CuAl2. The learned potential PET-MAD proposed forms at the interface from 67 starts. r²SCAN+rVV10 relaxed 16 of those forms, mostly the likeliest to be lowest. The perfect crystal, in a cell of 96 sites, was searched likewise. A guest beside a vacancy wasn't tried, and a large one may lie lower there. Nor was it tried on the sites of the C or inside that, where it may lie lower. Relaxations ran to 0.015 eV/Å, looser than the program's default, on 5 k-points with a Gaussian smearing of 0.25 eV. Each energy is a single point on 27 k-points, at a smearing of 0.15 eV, with a search for lower electronic states, extrapolated to no smearing. In those the program solves a few k-points and interpolates to the rest, which isn't its default, and the search's trials take a coarser mesh. The other cells' meshes are about as dense. The other methods are such single points on r²SCAN+rVV10's lowest structures, scaled to their own volume of CuAl2: rev-vdW-DF2 (390 eV, lengths × 1.0121) and RPBE+D4 (390 eV, lengths × 0.9952). Neighbours are an element's atoms up to 1.25 times as far as its nearest. A Bader charge is left out where the program warned that the basins are ill-defined. A segregation energy is a form's energy less that of the guest's lowest form in the perfect crystal, so a negative one means that the interface binds it. Whether the guest would dissolve or precipitate isn't tested.", "known_errors": "In our tests on 6 cases at interfaces, twice the area moved the lowest segregation energy by 0.04 eV on average (8% of the mean size, and at most 0.11 eV), and the change in the work of separation by 0.07 eV on average (8% of the mean size, and at most 0.18 eV). Harder searches on other potentials found a form over 0.05 eV lower, in the bulk or at the interface, in none of 20 random cases, and on the faces in 4 of 20. None of those tests had a compound wire or SiO2. ", "lab_check": "Too few measurements could be compared to pass or fail our segregation energies at interfaces. Against the only one, a loosely measured enthalpy at Al's interface with Al₂O₃, r²SCAN bound the guest too weakly, by 57% of the measured size.", "clean_interface": {"method": "r²SCAN+rVV10", "surface_cells_of_wire_and_partner": [3, 20], "angle_between_their_shortest_lattice_vectors_deg": 15.0, "wire_strain_percent": 0, "partner_principal_strains_percent": [3.5, -0.4], "wire_thickness_A": 13.3, "partner_thickness_A": 6.5, "wire_atoms_in_a_full_layer": 18, "wire_atoms_added_at_the_interface": 0, "wires_outer_layers": [{"atoms": 12, "spacing_from_the_partners_first_layer_A": 3.49}, {"atoms": 6, "spacing_from_the_partners_first_layer_A": 4.45}], "pairs_across_the_interface": {"Al-C": {"shortest_A": 3.5}, "Cu-C": {"shortest_A": 4.48}}, "work_of_separation_J_m2": 0.35, "work_of_parting_one_layer_within_the_wire_J_m2": 2.4, "found_by": "learned potentials' searches over translations and the number of the wire's formula units, with the lowest forms relaxed in r²SCAN+rVV10. The orientation and termination were chosen, and the interface was kept sharp."}, "doubts": ["Some of these results are doubtful; see the notes after them."], "in_the_perfect_crystal": [{"form": "in place of Al", "r²SCAN+rVV10": {"site_without_the_guest": {"neighbours": "4 Cu at a mean 2.55 Å and 11 Al at a mean 3.04 Å", "Voronoi_volume_A3": 15.5}, "guest_to_neighbours_A": {"Cu": [2.57, 2.57, 2.57, 2.57], "Al": [2.61, 2.72, 2.72, 3.05, 3.05, 3.05, 3.06, 3.12, 3.12, 3.2, 3.2]}, "guest_Voronoi_volume_A3": 15.0, "largest_move_of_the_host_A": 0.13, "guest_Bader_charge_e": -0.36}}], "at_the_interface": [{"form": "in place of Al, 4.0 Å from the plane", "such_places_per_nm2": 1.86, "r²SCAN+rVV10": {"site_without_the_guest": {"neighbours": "4 Cu at a mean 2.57 Å and 11 Al at a mean 3.00 Å", "Voronoi_volume_A3": 15.1}, "guest_to_neighbours_A": {"Al": [2.5, 2.67, 2.68, 2.86, 2.89, 2.9, 2.9], "Cu": [2.55, 2.56, 2.7, 2.72]}, "guest_Voronoi_volume_A3": 14.5, "largest_move_of_the_host_A": 0.25, "segregation_energy_eV": -0.12}}, {"form": "in place of Al, 4.0 Å from the plane", "such_places_per_nm2": 0.93, "r²SCAN+rVV10": {"site_without_the_guest": {"neighbours": "4 Cu at a mean 2.57 Å and 11 Al at a mean 3.00 Å", "Voronoi_volume_A3": 15.1}, "guest_to_neighbours_A": {"Al": [2.52, 2.67, 2.68, 2.86, 2.86, 2.9, 2.91], "Cu": [2.56, 2.56, 2.72, 2.72]}, "guest_Voronoi_volume_A3": 14.5, "largest_move_of_the_host_A": 0.27, "segregation_energy_eV": -0.11}}, {"form": "in place of Al, 4.0 Å from the plane (the tightest site)", "such_places_per_nm2": 1.86, "r²SCAN+rVV10": {"site_without_the_guest": {"neighbours": "4 Cu at a mean 2.57 Å and 11 Al at a mean 3.00 Å", "Voronoi_volume_A3": 15.1}, "guest_to_neighbours_A": {"Al": [2.5, 2.67, 2.68, 2.87, 2.89, 2.91, 2.92], "Cu": [2.55, 2.55, 2.71, 2.71]}, "guest_Voronoi_volume_A3": 14.5, "largest_move_of_the_host_A": 0.28, "segregation_energy_eV": -0.11}}, {"form": "in place of Al, 4.0 Å from the plane", "such_places_per_nm2": 0.93, "r²SCAN+rVV10": {"site_without_the_guest": {"neighbours": "4 Cu at a mean 2.56 Å and 11 Al at a mean 3.00 Å", "Voronoi_volume_A3": 15.1}, "guest_to_neighbours_A": {"Al": [2.51, 2.68, 2.68, 2.87, 2.87, 2.89, 2.9], "Cu": [2.56, 2.56, 2.71, 2.72]}, "guest_Voronoi_volume_A3": 14.5, "largest_move_of_the_host_A": 0.26, "segregation_energy_eV": -0.1}}, {"form": "in place of Al, 4.0 Å from the plane", "such_places_per_nm2": 1.86, "r²SCAN+rVV10": {"site_without_the_guest": {"neighbours": "4 Cu at a mean 2.57 Å and 11 Al at a mean 3.00 Å", "Voronoi_volume_A3": 15.1}, "guest_to_neighbours_A": {"Al": [2.52, 2.68, 2.69, 2.84, 2.86, 2.88, 2.93, 3.14, 3.14], "Cu": [2.56, 2.57, 2.72, 2.74]}, "guest_Voronoi_volume_A3": 14.5, "largest_move_of_the_host_A": 0.28, "segregation_energy_eV": -0.1}}, {"form": "in place of Al, 4.0 Å from the plane", "such_places_per_nm2": 1.86, "r²SCAN+rVV10": {"site_without_the_guest": {"neighbours": "4 Cu at a mean 2.57 Å and 11 Al at a mean 3.00 Å", "Voronoi_volume_A3": 15.1}, "guest_to_neighbours_A": {"Al": [2.52, 2.68, 2.69, 2.87, 2.87, 2.88, 2.92, 3.13], "Cu": [2.56, 2.56, 2.71, 2.75]}, "guest_Voronoi_volume_A3": 14.5, "largest_move_of_the_host_A": 0.27, "segregation_energy_eV": -0.1}}, {"form": "in place of Al, 1.8 Å from the plane", "such_places_per_nm2": 0.93, "r²SCAN+rVV10": {"site_without_the_guest": {"neighbours": "2 Cu at a mean 2.46 Å and 8 Al at a mean 3.00 Å", "Voronoi_volume_A3": 20.2}, "guest_off_that_site_A": 0.42, "guest_to_neighbours_A": {"Al": [2.43, 2.61, 2.62, 2.64, 2.81, 2.82], "Cu": [2.49, 2.5]}, "guest_Voronoi_volume_A3": 18.4, "largest_move_of_the_host_A": 0.32, "segregation_energy_eV": -0.08}}, {"form": "in place of Al, 1.7 Å from the plane (the roomiest site)", "such_places_per_nm2": 1.86, "r²SCAN+rVV10": {"site_without_the_guest": {"neighbours": "2 Cu at a mean 2.46 Å and 8 Al at a mean 3.01 Å", "Voronoi_volume_A3": 20.4}, "guest_off_that_site_A": 0.42, "guest_to_neighbours_A": {"Al": [2.43, 2.6, 2.62, 2.63, 2.75, 2.99], "Cu": [2.49, 2.5]}, "guest_Voronoi_volume_A3": 18.6, "largest_move_of_the_host_A": 0.44, "segregation_energy_eV": -0.04}}], "lowest_form": {"segregation_energy_eV": {"r²SCAN+rVV10": -0.12, "rev-vdW-DF2": -0.15, "RPBE+D4": -0.08}, "agreement": "The methods agree on the sign. In r²SCAN+rVV10, rev-vdW-DF2 and RPBE+D4 the interface binds the guest. They span 0.07 eV, or 47% of the largest."}, "cohesion": {"method": "The cell is parted between its two materials by 13 Å of vacuum, with a dipole correction, and relaxed. The change in the work of separation is the guest's energy on the faces less that in its lowest form at the interface (Rice and Wang's measure), so a positive one strengthens it and a negative one embrittles it. This is ideal brittle parting, with no plasticity, and it matters only as far as the guest gathers there. r²SCAN+rVV10 relaxed 5 of the potential's forms on the faces. The two materials stay joined at the cell's second interface.", "lab_check": "This sort missed its lab check, of the sign of a guest's effect on adhesion. With the guest in the lowest form that counted on either face, r²SCAN (in some cases r²SCAN+rVV10) had the right sign in 12 of 13 cases where it lowers a measured adhesion, and in 6 of 11 where it raises one (3 of 11 before we found values on oxides' faces unsound, and stopped counting them). With the guest kept on the wire's face those were 9 of 13 and 9 of 11. Most of the measurements are loose, and a bare face can be far more reactive than a real one.", "doubts": ["Some of these results are doubtful; see the notes after them."], "with_the_guest_on_the_face_of_the_wire": {"form": "in place of Al, 2.4 Å beneath the outermost plane of the face of CuAl2", "r²SCAN+rVV10": {"site_without_the_guest": {"neighbours": "4 Cu at a mean 2.57 Å and 11 Al at a mean 3.00 Å", "Voronoi_volume_A3": 15.1}, "guest_to_neighbours_A": {"Al": [2.5, 2.67, 2.68, 2.85, 2.89, 2.89, 2.9], "Cu": [2.56, 2.56, 2.69, 2.72]}, "guest_Voronoi_volume_A3": 14.4, "largest_move_of_the_host_A": 0.27, "change_in_work_function_eV": 0.08, "segregation_energy_eV": -0.16}, "change_in_work_of_separation_eV_per_guest": {"r²SCAN+rVV10": -0.04, "rev-vdW-DF2": -0.04, "RPBE+D4": -0.06}, "at_this_coverage": {"r²SCAN+rVV10": {"J_m2": -0.01, "percent_of_the_clean_work": -1.7}}, "agreement": "In RPBE+D4 it lowers the work of this parting, which may not be the easiest. In r²SCAN+rVV10 and rev-vdW-DF2 the value is within 0.05 eV of zero. They span 0.02 eV, or 33% of the largest."}, "with_the_guest_on_the_face_of_the_other_material": "No form there counted, so there's no value, though that parting may be the easier one.", "notes_on_the_results": {"doubts": ["In RPBE+D4, on the faces, the program questioned a state or an energy (dispersion_reference_change)."]}}, "structure": {"about": "The lowest form at the interface, relaxed in r²SCAN+rVV10, in Å, from the guest outwards. The interface is normal to z.", "cell": [[5.99, 5.99, 0.0], [-11.981, 5.99, 0.0], [-0.42, -0.42, 19.72]], "atoms": "Cu 0.00 0.00 0.00; Al 1.77 -1.77 0.05; Cu -2.14 -0.90 -1.07; Cu 0.91 2.14 -1.06; Al -1.04 1.04 2.23; Al -1.10 1.11 -2.18; Cu -2.15 -0.92 1.35; Cu 0.93 2.16 1.36; Al 1.74 0.05 2.27; Al -0.07 -1.78 2.28; Al 1.82 0.10 -2.25; Al -0.09 -1.82 -2.26; Al -1.16 -2.93 0.06; Al 2.94 1.16 0.08; Al -3.04 1.15 0.09; Al -1.14 3.04 0.10; Cu 3.87 -0.88 -1.08; Cu 0.89 -3.87 -1.09; Cu -2.12 -0.86 -3.46; Cu 0.87 2.13 -3.45; Cu 0.88 -3.85 1.34; Cu 3.85 -0.87 1.36; Al -4.18 -1.81 0.10; Al -0.08 0.10 -4.63; Al 2.87 -2.87 2.36; Al 2.92 -2.91 -2.27; Al -2.90 2.90 2.33; Al -4.15 0.09 -2.26; Al -0.09 4.15 -2.26; Al -4.18 0.05 2.37; Al -0.03 4.19 2.37; Al 2.91 3.09 -2.28; Al -2.95 -3.03 2.32; Al -3.06 3.05 -2.24; Cu 0.88 -3.86 -3.47; Cu 3.87 -0.87 -3.46; Al 1.81 -1.80 -4.64; Al 4.84 1.16 -2.28; Al 4.88 1.12 2.38; Al 2.93 1.19 -4.63; Al -1.17 -2.90 -4.65; Cu -2.12 5.10 -1.03; Cu -5.11 2.12 -1.03; Al 4.82 -2.92 0.11; Al 2.93 -4.82 0.10; Al -1.18 3.06 -4.62; Al -3.08 1.18 -4.63; Cu -2.13 5.11 1.44; Cu -5.11 2.14 1.45; Al -4.16 4.15 0.16; Al 5.93 0.07 0.07; C 0.84 0.96 5.87; C 1.24 -0.43 5.88; C -0.56 1.36 5.86; C 0.24 -1.44 5.87; C -1.16 -1.03 5.87; C -1.56 0.36 5.86; Al -6.08 0.09 0.15; Cu -2.11 -0.85 -5.86; Cu 0.88 2.14 -5.85; C 1.84 1.96 5.87; C 2.63 -0.84 5.87; Al -4.17 -1.81 -4.64; Cu -2.13 5.10 -3.43; Cu -5.12 2.11 -3.43; C 0.64 -2.83 5.87; C -0.96 2.76 5.87; C -2.16 -2.04 5.87; Al 5.91 -1.84 -2.26; Al 5.91 -1.76 2.36; C -2.95 0.76 5.86; C 3.23 1.56 5.88; C 1.43 3.36 5.86; C 3.63 0.17 5.87; C 0.04 3.76 5.86; C 3.04 -2.23 5.86; C 2.03 -3.23 5.86; C -0.36 -3.83 5.88; C -1.76 -3.43 5.88; C -3.55 -1.63 5.87; Cu 0.88 -3.85 -5.86; Cu 3.87 -0.86 -5.85; C -2.35 3.16 5.87; C -3.96 -0.24 5.86; C -3.36 2.16 5.87; Al -1.15 1.20 -6.97; Al -0.05 -1.79 -6.98; Al 1.85 0.11 -6.98; Al 4.81 -2.92 -4.63; Al 2.92 -4.83 -4.64; Al -4.19 4.15 -4.62; Al 5.93 0.08 -4.65; Al -7.15 1.14 -2.23; Al -6.08 0.06 -4.62; C 5.03 -0.24 5.87; Al -7.26 1.27 2.36; C 4.43 -2.64 5.87; C 2.44 -4.63 5.87; C -2.76 4.55 5.87; C -5.35 0.17 5.87; C -4.75 2.56 5.87; Cu -2.15 5.09 -5.84; Cu -5.15 2.10 -5.83; Al 2.94 -2.89 -6.97; Al 7.76 0.09 2.36; Al -0.11 4.17 -6.97; Al -4.18 0.06 -6.97; Al 7.83 0.08 -2.26; C 5.43 -1.63 5.86; Al 2.93 3.10 -6.97; Al -3.13 3.03 -6.96; C -5.75 1.56 5.88; C 6.03 0.76 5.87; Cu -2.09 -0.82 -8.23; Cu 0.91 2.17 -8.23; Al 4.84 1.20 -6.97; C 4.83 -4.03 5.87; C 3.83 -5.03 5.87; C -6.35 -0.84 5.87; Cu 0.92 -3.83 -8.23; Cu 3.91 -0.83 -8.23; C -0.20 -0.14 9.19; C 6.83 -2.04 5.87; C 0.21 -1.53 9.18; C 0.81 0.86 9.24; Al 5.90 -1.85 -6.97; C -1.58 0.27 9.20; C 7.42 0.36 5.87; C 2.20 0.47 9.20; C 1.60 -1.93 9.19; C -1.99 1.66 9.18; C 0.40 2.26 9.26; C -0.79 -2.53 9.19; C -2.59 -0.73 9.25; C -1.00 2.66 9.20; C 2.60 -0.93 9.24; C -2.19 -2.13 9.22; C -7.75 -0.43 5.87; C 3.20 1.46 9.18; C 7.83 -1.03 5.87; C 1.41 3.27 9.20; Cu -2.21 5.04 -8.21; Cu -5.21 2.05 -8.21; C 2.01 -3.32 9.20; C -3.39 2.06 9.18; C -3.99 -0.33 9.20; C -0.40 -3.92 9.22; Al -7.21 1.13 -6.96; C -1.39 4.06 9.21; C 4.00 -1.34 9.26; C -3.20 -3.13 9.19; C -4.38 1.06 9.21; C 1.00 -4.33 9.25; C 4.59 1.06 9.19; Al 7.78 0.07 -6.97; C 3.40 -3.73 9.18; C 5.00 -0.33 9.20; C -4.99 -1.33 9.18; C -3.80 3.45 9.20; C 4.40 -2.73 9.20; C -2.79 4.46 9.26; C -5.78 1.46 9.26; C 3.80 -5.12 9.18; C 6.39 -0.73 9.18; C -6.38 -0.93 9.19; C 5.79 -3.13 9.21; C 2.80 -6.12 9.21; C -6.79 0.46 9.20; C 6.79 -2.13 9.19; C 7.40 0.26 9.20"}, "notes_on_the_results": {"doubts": ["In RPBE+D4, at the interface, the program questioned a state or an energy (dispersion_reference_change)."]}, "run_times": ["r²SCAN+rVV10 stresses of the perfect crystal, for its lattice, in the DFT code (6 atoms): 122 s on 16 vCPUs (AMD EPYC).", "relaxations with the learned potential PET-MAD, which propose the guest's sites, 3 runs (96 to 170 atoms): 71 to 467 s each on 16 vCPUs (AMD EPYC, Intel Xeon).", "r²SCAN+rVV10 relaxation, 29 runs (96 to 170 atoms): 96 to 2,160 s each on 8 vCPUs (AMD EPYC, Intel Xeon).", "r²SCAN+rVV10 single point, with a search for lower electronic states, in the DFT code, 2 runs (96 atoms): 290 to 404 s each on 8 vCPUs (AMD EPYC, Intel Xeon).", "rev-vdW-DF2 stresses of the perfect crystal, for its lattice, in the DFT code (6 atoms): 88 s on 16 vCPUs (AMD EPYC).", "rev-vdW-DF2 single point, with a search for lower electronic states, in the DFT code, 2 runs (96 atoms): 150 to 165 s each on 8 vCPUs (AMD EPYC).", "RPBE+D4 stresses of the perfect crystal, for its lattice, in the DFT code (6 atoms): 64 s on 16 vCPUs (AMD EPYC).", "RPBE+D4 single point, with a search for lower electronic states, in the DFT code, 2 runs (96 atoms): 206 to 210 s each on 8 vCPUs (AMD EPYC).", "r²SCAN+rVV10 single point, with a search for lower electronic states, in the DFT code, 4 runs (170 atoms): 30 to 40 s each on one H200.", "r²SCAN+rVV10 single point, with a search for lower electronic states, in the DFT code, 4 runs (170 atoms): 444 to 766 s each on 16 vCPUs (AMD EPYC, Intel Xeon).", "r²SCAN+rVV10 single point, with a search for lower electronic states, in the DFT code, 4 runs (170 atoms): 33 to 57 s each on one H100.", "rev-vdW-DF2 single point, with a search for lower electronic states, in the DFT code, 2 runs (170 atoms): 23 to 27 s each on one H100.", "rev-vdW-DF2 single point, with a search for lower electronic states, in the DFT code, 2 runs (170 atoms): 19 to 22 s each on one H200.", "RPBE+D4 single point, with a search for lower electronic states, in the DFT code, 2 runs (170 atoms): 19 to 32 s each on one H100.", "RPBE+D4 single point, with a search for lower electronic states, in the DFT code, 2 runs (170 atoms): 18 to 20 s each on one H200."]}